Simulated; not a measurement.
{"material": "amorphous La₂Hf₂O₇", "defect": "W in place of Hf", "method": "These results are calculated by density functional theory, in the hybrid HSE06 unless a key names another functional. The film is modelled by 6 periodic cells, with no surface, which were chosen from 8 for a low energy and a wide gap. First the learned potential PET-MAD-S 1.6 quenched them from the melt at about 80 K/ps, with springs to keep hot anions from pairing. r²SCAN then aged each by keeping whichever of over 100 local disturbances lowered it, and r²SCAN+rVV10 relaxed it to zero stress. Plain r²SCAN then relaxed its atoms once more. Each site is a random Hf atom of a cell. The film only relaxes about the defect, and isn't melted or annealed with it, so an impurity that was there during growth may be bonded otherwise. Our plane-wave PAW DFT code relaxed each charge at fixed volume and spin, first in r²SCAN (500 eV) from distorted starts and from the neighbouring charges' structures, and then in HSE06 (450 eV) from the best of those, at Γ. Spin–orbit coupling and zero-point motion are left out. Charged cells have Kumagai and Oba's correction, and vertical levels that of Gake et al., both in our own code, with the film's dielectric constants from perturbation theory in r²SCAN, at Γ in one to three of its cells.", "known_error": "In our tests, mostly on vacancies, H and main-group guests in oxides and nitrides, a site's thermodynamic level in HSE06 moved by 0.05 eV in VASP at the same structures (root mean square), by 0.2 in a cell four times as large, and by 0.2 with 60% more starts, which moved a mean of six sites by 0.1. Most hardly moved, and a few by 1 eV or more. Those starts moved HSE06's vertical levels by 0.4 eV, and formation energies in both HSE06 and r²SCAN by 0.2, apart from two sites in Si₃N₄. Where we compared them, HSE06's gaps of such cells lay from about 1.5 eV under measured ones (SiO₂ and AlN) to about 1 over (Nb₂O₅), so whether a level near an edge is in a real film's gap isn't settled.", "check_against_measurements": "In HSE06, eleven vertical levels in amorphous oxides were 0.9 eV from measured absorption, photoemission and detrapping energies (root mean square), which misses our bar of 0.6, though an absorption also has the attraction that these leave out. The error in a change was 1.2 eV, against 2.1 for predicting none. HSE06's thermodynamic levels in two silicate glasses failed against redox potentials in melts: under 80% of pairs were in order, and changes were worse than predicting none. A melt compensates each charge and these cells don't, and the errors follow the defect's charge, by about 1 eV for each unit.", "definitions": "A level is the Fermi level at which two relaxed charges are equal in energy, whatever barrier lies between them. A vertical level keeps the atoms of its first charge, and has no attraction between electron and hole. Each method's edges are its own highest filled and lowest empty levels of the same cell with nothing added. They can be tail states, and they and the film's own traps can lie on the miscoordinated atoms that a fast quench leaves. U is the level at which a charge gains an electron less that at which it loses one. It is given only at sites where every carrier is on or beside the defect, and the spin on the W changes in both steps with no bond between anions made or broken, so its mean needn't be the difference of the mean levels. A carrier counts as spread if under about half of it lies in a sphere of 15 atoms' volume. So small a cell can't hold a shallow, hydrogen-like state. A state with no unpaired electron is spin-restricted. Each method has its own state of each charge, which is the lowest that it found, except that one with a spread carrier has to be 0.7 eV lower to count, and one with a carrier trapped elsewhere 0.5 eV. Charges that weren't tried can be lower, as the film itself can trap further carriers. A bond is any contact within 0.45 Å of the covalent radii's sum that no third atom bridges at over 80°. Formation energies have the Fermi level at the method's own valence edge, and exchange atoms with bcc W and hcp Hf. They leave out what the glass itself gained, where undoing the defect shows a gain. If the W held all the change, its formal valence would be the charge plus 4. An atom's spin or share is that in its Voronoi cell.", "charges_tried": ["+2", "+1", "0", "−1"], "site": "5 of 6", "place_angstrom": [0.74, 11.74, 2.92], "bonds_of_the_Hf_that_was_there_in_r2scan": "O at 2.01, O at 2.05, O at 2.08, O at 2.09, O at 2.23, O at 2.24 Å", "the_host_cells_atoms_by_number_of_bonds_in_r2scan": {"Hf": {"5": 2, "6": 14, "7": 4}, "La": {"5": 2, "6": 7, "7": 5, "8": 5, "9": 1}, "O": {"3": 24, "4": 44, "5": 2}}, "structure_before_relaxing_made_from_the_r2scan_host": {"lattice_angstrom": [[11.899, -0.365, -0.231], [-0.368, 11.691, 0.046], [-0.236, 0.042, 11.936]], "positions_angstrom": {"Hf1": [4.36, 4.83, 10.42], "Hf2": [-0.36, 4.42, 7.81], "Hf3": [10.73, 1.44, 4.86], "Hf4": [8.72, 1.17, 11.61], "Hf5": [6.65, 6.74, 0.29], "Hf6": [11.74, 10.72, 6.38], "Hf7": [5.4, 2.03, 7.09], "Hf8": [2.79, 7.73, 11.57], "Hf9": [5.61, 8.45, 5.95], "Hf10": [6.0, 10.25, 0.56], "Hf11": [6.5, 5.55, 7.18], "Hf12": [2.76, 11.02, 0.64], "Hf13": [8.7, 8.66, 7.18], "Hf14": [7.12, 3.21, 9.58], "Hf15": [0.23, 8.79, 0.29], "Hf16": [10.09, 6.16, 1.78], "Hf17": [4.62, 1.49, 10.52], "Hf18": [5.5, 7.94, 9.35], "Hf19": [1.85, 5.92, 2.36], "La20": [-0.14, 8.06, 8.84], "La21": [0.71, 4.79, 11.11], "La22": [3.4, 2.8, 1.83], "La23": [7.31, 3.71, 1.19], "La24": [11.99, 7.3, 4.8], "La25": [2.93, 6.33, 7.58], "La26": [9.12, 5.72, 10.31], "La27": [10.98, 2.93, 1.85], "La28": [7.02, 1.03, 3.57], "La29": [3.44, -0.05, 5.24], "La30": [1.87, 1.81, 8.21], "La31": [3.19, 10.28, 8.99], "La32": [7.8, 8.74, 3.3], "La33": [9.36, 0.71, 7.9], "La34": [5.45, 5.25, 4.05], "La35": [9.36, 4.45, 4.96], "La36": [8.66, 9.44, 10.55], "La37": [0.07, 0.48, 10.92], "La38": [1.88, 3.38, 5.0], "La39": [3.7, 8.69, 3.12], "O40": [1.29, 7.78, 7.06], "O41": [9.64, 0.12, 10.1], "O42": [6.62, 1.69, 10.95], "O43": [0.68, 1.42, 6.04], "O44": [7.0, 8.5, 1.05], "O45": [8.78, 3.09, 10.68], "O46": [7.85, 4.75, 8.45], "O47": [10.32, 2.72, 6.73], "O48": [5.09, 5.92, 8.73], "O49": [0.65, 10.6, 4.66], "O50": [2.71, 0.61, 10.42], "O51": [10.71, 8.88, 6.57], "O52": [8.85, 2.06, 4.51], "O53": [3.42, 2.11, 6.47], "O54": [6.28, 10.62, 2.55], "O55": [11.52, 3.2, 4.21], "O56": [5.49, 9.63, 10.47], "O57": [7.5, 9.18, 5.56], "O58": [4.84, 6.54, 6.11], "O59": [4.14, 9.15, 0.79], "O60": [2.59, 5.08, 9.62], "O61": [9.22, 4.46, 2.61], "O62": [2.23, 7.07, 4.05], "O63": [4.69, 6.82, 11.15], "O64": [7.81, 10.96, 0.09], "O65": [1.83, 11.06, 7.26], "O66": [4.22, 9.64, 5.16], "O67": [-0.05, 6.1, 2.98], "O68": [11.06, 9.44, 10.42], "O69": [7.27, 1.94, 8.03], "O70": [8.5, 1.77, 1.54], "O71": [8.41, 5.88, 0.6], "O72": [2.38, 1.5, 3.67], "O73": [8.27, 10.13, 8.27], "O74": [9.85, 11.44, 5.93], "O75": [7.48, 5.72, 5.44], "O76": [6.91, 7.59, 7.59], "O77": [1.32, 3.99, 1.63], "O78": [6.42, 4.71, 10.98], "O79": [11.2, 5.35, 9.08], "O80": [2.66, 5.85, 12.44], "O81": [10.92, 1.37, 0.15], "O82": [5.02, 3.19, 9.2], "O83": [7.24, 7.44, 10.39], "O84": [5.66, 3.89, 6.37], "O85": [4.77, 9.0, 7.75], "O86": [11.01, 5.53, 6.2], "O87": [10.32, 7.76, 0.46], "O88": [5.79, 7.75, 3.93], "O89": [1.85, 9.72, 11.23], "O90": [11.32, 0.68, 3.07], "O91": [0.34, 10.52, 1.32], "O92": [1.78, 7.91, 1.48], "O93": [3.21, 4.65, 3.4], "O94": [5.77, 2.87, 2.82], "O95": [1.49, 4.3, 7.12], "O96": [9.46, 7.66, 8.78], "O97": [2.02, 0.97, 1.05], "O98": [0.25, 3.07, 9.37], "O99": [-0.05, 0.22, 8.43], "O100": [5.94, 5.64, 1.81], "O101": [0.79, 7.34, 10.96], "O102": [4.95, 0.15, 0.26], "O103": [3.96, 3.14, 11.55], "O104": [9.7, 7.32, 3.42], "O105": [10.92, 4.94, 0.22], "O106": [3.21, 7.97, 9.54], "O107": [2.75, 10.79, 2.68], "O108": [4.66, 0.71, 8.61], "O109": [5.71, 0.85, 5.55], "W110": [0.74, 11.74, 2.92]}}, "gap_in_hse06_ev": 5.45, "gap_in_r2scan_ev": 4.37, "levels": [{"charges": "+2/+1", "above_valence_edge_in_hse06_ev": 3.39, "below_conduction_edge_in_hse06_ev": 2.06, "above_valence_edge_in_r2scan_ev": 2.76}, {"charges": "+1/0", "above_valence_edge_in_hse06_ev": 3.77, "below_conduction_edge_in_hse06_ev": 1.68, "above_valence_edge_in_r2scan_ev": 3.11}, {"charges": "0/−1", "above_valence_edge_in_hse06_ev": 4.46, "below_conduction_edge_in_hse06_ev": 0.99, "above_valence_edge_in_r2scan_ev": 3.74}], "vertical_levels": [{"from_charge": "+2", "to_charge": "+1", "above_valence_edge_in_hse06_ev": 4.55, "below_conduction_edge_in_hse06_ev": 0.9}, {"from_charge": "+1", "to_charge": "+2", "above_valence_edge_in_hse06_ev": 2.17, "below_conduction_edge_in_hse06_ev": 3.28}, {"from_charge": "+1", "to_charge": "0", "above_valence_edge_in_hse06_ev": 4.96, "below_conduction_edge_in_hse06_ev": 0.49}, {"from_charge": "0", "to_charge": "+1", "above_valence_edge_in_hse06_ev": 2.6, "below_conduction_edge_in_hse06_ev": 2.85}, {"from_charge": "0", "to_charge": "−1", "above_valence_edge_in_hse06_ev": 5.51, "below_conduction_edge_in_hse06_ev": -0.06, "notes_on_hse06": ["Here it lies within the conduction band."]}, {"from_charge": "−1", "to_charge": "0", "above_valence_edge_in_hse06_ev": 3.32, "below_conduction_edge_in_hse06_ev": 2.13}], "u_by_charge_in_hse06_ev": {"+1": 0.38, "0": 0.69}, "states_in_hse06": [{"charge": "+2", "unpaired_electrons": 0, "lowest_of_the_charges_tried_at_fermi_levels": "below 3.39 eV", "formation_energy_in_r2scan_ev": 0.1, "correction_included_in_hse06_ev": 0.19, "bonds_of_the_added_W": "O at 1.81, O at 1.84, O at 1.86, O at 1.97, O at 2.04, O at 2.13 Å", "unpaired_electrons_tried_in_either_method": [0], "starts": {"HSE06": 1, "r²SCAN": 7}, "largest_force_ev_per_angstrom": 0.015, "relaxed_positions_of_atoms_that_moved_over_0.15_angstrom": {"La24": [11.95, 7.13, 4.79], "La33": [9.22, 0.67, 7.85], "La37": [0.02, 0.62, 10.84], "O40": [1.21, 7.61, 7.05], "O49": [0.76, 10.7, 4.54], "O50": [2.75, 0.58, 10.58], "O55": [11.56, 3.09, 4.11], "O68": [11.06, 9.61, 10.61], "O72": [2.28, 1.39, 3.59], "O86": [10.97, 5.39, 6.1], "O90": [11.52, 0.53, 3.04], "O91": [0.16, 10.34, 1.81], "O97": [1.81, 0.76, 1.15], "O108": [4.53, 0.79, 8.61]}}, {"charge": "+1", "unpaired_electrons": 1, "carriers": "on or beside the defect", "lowest_of_the_charges_tried_at_fermi_levels": "above 3.39 eV and below 3.77 eV", "formation_energy_in_r2scan_ev": 2.86, "correction_included_in_hse06_ev": 0.01, "bonds_of_the_added_W": "O at 1.82, O at 1.95, O at 2.01, O at 2.03, O at 2.03, O at 2.12 Å", "atoms_with_most_spin": [{"atom": "W110", "spin": 0.69}], "unpaired_electrons_tried_in_either_method": [1], "starts": {"HSE06": 1, "r²SCAN": 9}, "largest_force_ev_per_angstrom": 0.021, "relaxed_positions_of_atoms_that_moved_over_0.15_angstrom": {"O68": [11.07, 9.55, 10.53], "O90": [11.54, 0.56, 3.07], "O91": [0.38, 10.37, 1.62], "O97": [1.89, 0.87, 1.15]}}, {"charge": "0", "unpaired_electrons": 2, "carriers": "on or beside the defect", "lowest_of_the_charges_tried_at_fermi_levels": "above 3.77 eV and below 4.46 eV", "formation_energy_in_r2scan_ev": 5.98, "bonds_of_the_added_W": "O at 1.96, O at 1.99, O at 2.00, O at 2.11, O at 2.15, O at 2.15 Å", "atoms_with_most_spin": [{"atom": "W110", "spin": 1.41}], "other_minima": [{"uncorrected_energy_over_this_in_hse06_ev": 0.41, "unpaired_electrons": 0}], "unpaired_electrons_tried_in_either_method": [0, 2], "starts": {"HSE06": 2, "r²SCAN": 12}, "largest_force_ev_per_angstrom": 0.034, "relaxed_positions_of_atoms_that_moved_over_0.15_angstrom": {"O91": [0.5, 10.48, 1.44]}}, {"charge": "−1", "unpaired_electrons": 3, "carriers": "on or beside the defect", "lowest_of_the_charges_tried_at_fermi_levels": "above 4.46 eV", "formation_energy_in_r2scan_ev": 9.72, "correction_included_in_hse06_ev": 0.14, "bonds_of_the_added_W": "O at 2.10, O at 2.10, O at 2.12, O at 2.12, O at 2.13, O at 2.26 Å", "atoms_with_most_spin": [{"atom": "W110", "spin": 2.15}, {"atom": "O90", "spin": 0.13, "from_the_added_atom_angstrom": 2.1, "bonds": "Hf at 1.97, W at 2.10, La at 2.53 Å"}, {"atom": "O72", "spin": 0.11, "from_the_added_atom_angstrom": 2.1, "bonds": "W at 2.10, La at 2.30, La at 2.40, La at 2.43 Å"}, {"atom": "O91", "spin": 0.11, "from_the_added_atom_angstrom": 2.1, "bonds": "Hf at 1.99, W at 2.12, Hf at 2.33, La at 2.72 Å"}], "other_minima": [{"uncorrected_energy_over_this_in_hse06_ev": 0.33, "unpaired_electrons": 1}], "unpaired_electrons_tried_in_either_method": [1, 3], "starts": {"HSE06": 2, "r²SCAN": 11}, "largest_force_ev_per_angstrom": 0.02, "relaxed_positions_of_atoms_that_moved_over_0.15_angstrom": {"O91": [0.49, 10.56, 1.19], "W110": [0.93, 11.81, 2.84]}}]}